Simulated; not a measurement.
{"formula": "Mn2Si", "space_group": "P6_3/mmc", "property": "optical response and colour of a metal", "method": {"name": "r²SCAN", "program": "dft", "known_error": "In our tests on 21 metals, its reflectance near 633 nm missed the measured one by 4 percentage points in the median, but by 19 to 28 in copper, TiN and AuAl₂, and in an earlier test by 38 in VN."}, "notes": ["The spectrum is that of independent particles, without local fields or spin–orbit coupling. The free electrons' damping isn't calculated, but taken as 0.1 eV. The transitions between bands are smeared by 0.1 eV, and their lifetimes, which would smooth peaks and dips, are left out.", "A reflectance is a flat surface's at normal incidence, and the colour is that of its mirror reflection in daylight. They and ε are means over polarisations. The film is free-standing and has that mean ε, and the sunlight is AM1.5G. The sphere is far smaller than the wavelength, and a value for a range is a mean over photon energy.", "These are the figures of the magnetic order that is given, and can change much with that order. The plasma energy and colour can be far off if the moments are false.", "The lowest plasmon is taken as the first energy at which ε₁ rises through zero with an ε₂ under 2, or under 5 if that zero is sharp. The strongest peak of energy loss can lie far higher. Over 8 eV ε₁ often grazes zero, so the plasmon can be many eV wide, and another zero could have counted. Its energy hasn't been tested against measurement.", "The remaining notes are on the crystal's structure and ground state.", "r²SCAN can give a metal moments that are too large, or that the real one lacks, and can choose the wrong order.", "r²SCAN's large moments on Mn made several metals' volumes over 5% too large in our tests."], "caution": "The crystal's structure or ground state is in some doubt; see the notes after the results.", "values": {"unscreened_plasma_energy_of_free_electrons_eV": 4.39, "least_unscreened_plasma_energy_over_polarisations_eV": 3.95, "polarisation_of_plasmon_and_onset": "across c", "lowest_plasmon_eV": 19.97, "interband_onset_eV": null, "reflectance_percent": {"450 nm": 48, "550 nm": 50, "633 nm": 52, "650 nm": 53}, "permittivity_at_633_nm": {"ε1": -0.22, "ε2": 18}, "interband_ε2": {"0.5 eV": 43, "0.75 eV": 30, "1 eV": 27, "1.25 eV": 24, "1.5 eV": 21, "2 eV": 17, "3 eV": 12, "5 eV": 8.2}, "plasmonic_quality_−ε1/ε2_at_633_nm": 0.01, "colour_CIELAB": {"L*": 76, "a*": 0, "b*": 3, "C*": 3}, "sunlight_absorbed_by_an_opaque_piece_percent": 44, "daylight_through_a_10_nm_film_percent": 27, "width_of_hyperbolic_range_eV": 0.0, "absorption_of_a_small_sphere_in_water_um2_per_um3": {"400 to 700 nm": 17, "700 to 1350 nm": 5.9}, "mean_interband_ε2_from_800_to_2500_nm": 28}, "structure": {"cell": {"a": 4.122, "c": 5.15}, "sites": [["Mn", "2a", 0, 0, 0], ["Mn", "2c", "1/3", "2/3", 0.25], ["Si", "2d", "1/3", "2/3", 0.75]], "relaxed_in": "r²SCAN", "starting_structure": "a calculated one from the Alexandria database"}, "ground_state": {"method": "r²SCAN", "program": "dft", "energy_above_hull_meV_per_atom": 90, "magnetic_order": "ferromagnetic"}, "notes_on_the_results": {"notes": ["The free electrons' plasma energy is 4.39 eV (4.6 across c and 3.9 along c). The plasmon is given for light polarised across c, where the crystal conducts best. That polarisation's ε₁ first rises through zero at 3.07 eV, but with an ε₂ of 9.4 that is too damped to count as a plasmon. The lowest zero that is sharp, or has little loss, is the plasmon at 19.97 eV.", "For light polarised across c, the ε₂ of the transitions between bands is already over 1 at 0.3 eV, the lowest energy that is looked at, so no onset is given. A clear window, in which it stays under 1 just above the plasmon, is looked for only where the plasmon lies under 5 eV.", "At 633 nm, by axis, ε is −1.5 + 17i across c and 2.3 + 18i along c. Depending on the polarisation, it reflects 53% across c and 50% along c, a contrast of 3 points.", "The absorption of a small sphere of it in water has no strong, clear peak between 0.5 and 5 eV, but rises to 45 μm² per μm³ by 5 eV. The sphere's plasmon needs ε₁ near −3.5 and a small ε₂.", "From 0.79 eV to 3.07 eV, ε₁ is negative for one polarisation and positive for another, and that is the widest of several such stretches. But to count as hyperbolic it has to be larger in size than ε₂ in both, and no such range is 0.05 eV wide. Within that stretch it comes nearest at 1.30 eV, where ε is −5.7 + 24i across c and 5.5 + 23i along c.", "The remaining notes are on the crystal's structure and ground state.", "Another structure of this formula, one built by analogy with a form of Ni₂Si, in space group Pnma, lies 12 meV per atom below the crystal."]}, "run_times": {"this_property": ["r²SCAN single point with independent-particle optics (6 atoms, 1,440 k-points, 87 bands, k·p interpolation between the k-points, spin-polarised): 2.4 min on 4 vCPUs (Intel Xeon)."]}}